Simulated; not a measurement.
{"formula": "V2Pd8Sb", "space_group": "C2/m", "property": "altermagnetism and spin splitting", "method": {"name": "r²SCAN", "program": "dft", "known_error": "Its classing of a given order agreed with a second analysis for all 137 antiferromagnets in our tests, so it is as sure as the calculated order and structure."}, "notes": ["These values belong to the calculated collinear order, which may well not be the real one, and another order would have others.", "In the calculated order, spins are opposed in half of the V–V pairs at 2.87 Å and in all at 3.99 Å. The real crystal's pattern can be another.", "The values leave out spin–orbit coupling.", "The remaining notes are on the crystal's structure and ground state.", "A non-collinear magnetic order, of which none was calculated, may be lower.", "r²SCAN can give a metal moments that are too large, or that the real one lacks, and can choose the wrong order."], "caution": "The crystal's structure or ground state is in some doubt; see the notes after the results.", "values": {"is_altermagnet": false, "largest_spin_moment_within_a_sphere_μB": 1.72}, "structure": {"cell": {"a": 14.113, "b": 3.986, "c": 6.144, "beta": 103.92}, "sites": [["V", "4i", 0.2758, 0, 0.356], ["Pd", "4i", 0.0975, 0, 0.463], ["Pd", "4i", 0.1812, 0, 0.918], ["Pd", "4i", 0.3501, 0, 0.7915], ["Pd", "4i", 0.4546, 0, 0.2672], ["Sb", "2a", 0, 0, 0]], "relaxed_in": "r²SCAN", "starting_structure": "a calculated one from the Alexandria database"}, "ground_state": {"method": "r²SCAN", "program": "dft", "energy_above_hull_meV_per_atom": 41, "magnetic_order": "antiferromagnetic"}, "notes_on_the_results": {"notes": ["It isn't an altermagnet, since a translation takes one spin's atoms to the other's, which makes the two spins' bands the same at every k-point. None of the orders that were searched is one.", "The remaining notes are on the crystal's structure and ground state.", "In its magnetic order, a distortion shifts atoms by up to 0.01 Å, which is averaged out in the structure that is given."]}}